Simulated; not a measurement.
{"series": "The cleavage of bcc Nb", "what_changes": "the plane", "about": "These values are gathered from the members' own records, and the series may have further members that aren't given here. A pair of members is compared in the methods that have both. The methods disagree on it if two put it in opposite orders, each by more than any stated margin, and it's otherwise too close to tell if one is within that margin. Signs are counted likewise. A percentage is null where the mean size is within the margin. Agreement between methods doesn't show that they're right.", "quantities": [{"quantity": "the lowest relaxed work of separation, in J/m²", "methods_and_checks": ["The work of separation is the energy to part the crystal at a cut, per unit area, and so is the sum of the two new faces' energies. The rigid one moves the two sides apart with no atom relaxed, and the traction is its slope with the opening. r²SCAN relaxed a member in VASP 6.6.1 (a patched build), and any other functional is a single point on its structures, strained to its own lattice but for HSE06 and r²SCAN+rVV10. The main method missed its check against published measurements, most of them taken from abstracts or at second hand: Griffith's toughness was off by 64% (1.3 MPa√m) at the median of 12 measured planes of metallic crystals, and too low in 9, as plastic flow adds to the real one, and the order was right in 60% of the pairs whose measurements differ by over 30%. The plane of lowest toughness was one that is seen to cleave most readily in 36 of 47 crystals."], "members": [{"member": "(1 1 0)", "r2SCAN": 4.43, "PBEsol": 4.62, "RPBE": 3.88, "r2SCAN+rVV10": 4.96}, {"member": "(1 0 0)", "r2SCAN": 4.92, "PBEsol": 5.24, "RPBE": 4.33, "r2SCAN+rVV10": 5.45}, {"member": "(2 1 1)", "note": "From either of two starts, a single point for PBEsol's value kept under half the moments of the state that it repeats, so it may be another magnetic state's. From either of two starts, a single point for RPBE's value kept under half the moments of the state that it repeats, so it may be another magnetic state's. r²SCAN gave the host's atoms at the faces moments of up to 0.52 μB, though the crystal isn't a magnet. It tends to overstate metals' magnetism.", "r2SCAN": 4.88, "PBEsol": 5.13, "RPBE": 4.3, "r2SCAN+rVV10": 5.44}, {"member": "(1 1 1)", "note": "From either of two starts, a single point for PBEsol's value kept under half the moments of the state that it repeats, so it may be another magnetic state's. From either of two starts, a single point for RPBE's value kept under half the moments of the state that it repeats, so it may be another magnetic state's. r²SCAN gave the host's atoms at the faces moments of up to 1.17 μB, though the crystal isn't a magnet. It tends to overstate metals' magnetism.", "r2SCAN": 5.02, "PBEsol": 5.28, "RPBE": 4.42, "r2SCAN+rVV10": 5.56}], "agreement": {"margin": 0.03, "all methods": {"on_each_member's_sign": {"agree": 4, "disagree": 0}, "on_each_pair's_order": {"agree": 5, "disagree": 0, "too_close_to_tell": 1}}, "PBEsol against r2SCAN": {"on_each_member's_sign": {"agree": 4, "disagree": 0}, "on_each_pair's_order": {"agree": 6, "disagree": 0}, "mean_difference": 0.255, "mean_absolute_difference_as_percent_of_the_mean_size": 5.3, "mean_absolute_difference_in_changes_between_members_as_percent_of_their_mean_size": 22.1}, "RPBE against r2SCAN": {"on_each_member's_sign": {"agree": 4, "disagree": 0}, "on_each_pair's_order": {"agree": 5, "disagree": 0, "too_close_to_tell": 1}, "mean_difference": -0.58, "mean_absolute_difference_as_percent_of_the_mean_size": 12.1, "mean_absolute_difference_in_changes_between_members_as_percent_of_their_mean_size": 8.8}, "r2SCAN+rVV10 against r2SCAN": {"on_each_member's_sign": {"agree": 4, "disagree": 0}, "on_each_pair's_order": {"agree": 5, "disagree": 0, "too_close_to_tell": 1}, "mean_difference": 0.54, "mean_absolute_difference_as_percent_of_the_mean_size": 11.2, "mean_absolute_difference_in_changes_between_members_as_percent_of_their_mean_size": 5.5}}}, {"quantity": "the rigid work of separation, in J/m²", "methods_and_checks": ["The work of separation is the energy to part the crystal at a cut, per unit area, and so is the sum of the two new faces' energies. The rigid one moves the two sides apart with no atom relaxed, and the traction is its slope with the opening. r²SCAN relaxed a member in VASP 6.6.1 (a patched build), and any other functional is a single point on its structures, strained to its own lattice but for HSE06 and r²SCAN+rVV10. The main method missed its check against published measurements, most of them taken from abstracts or at second hand: Griffith's toughness was off by 64% (1.3 MPa√m) at the median of 12 measured planes of metallic crystals, and too low in 9, as plastic flow adds to the real one, and the order was right in 60% of the pairs whose measurements differ by over 30%. The plane of lowest toughness was one that is seen to cleave most readily in 36 of 47 crystals."], "members": [{"member": "(1 1 0)", "r2SCAN": 4.53, "PBEsol": 4.71, "RPBE": 3.98, "r2SCAN+rVV10": 5.07}, {"member": "(1 0 0)", "r2SCAN": 5.36, "PBEsol": 5.66, "RPBE": 4.73, "r2SCAN+rVV10": 5.9}, {"member": "(2 1 1)", "note": "From either of two starts, a single point for PBEsol's value kept under half the moments of the state that it repeats, so it may be another magnetic state's. From either of two starts, a single point for RPBE's value kept under half the moments of the state that it repeats, so it may be another magnetic state's. r²SCAN gave the host's atoms at the faces moments of up to 0.52 μB, though the crystal isn't a magnet. It tends to overstate metals' magnetism.", "r2SCAN": 5.32, "PBEsol": 5.6, "RPBE": 4.73, "r2SCAN+rVV10": 5.88}, {"member": "(1 1 1)", "note": "From either of two starts, a single point for PBEsol's value kept under half the moments of the state that it repeats, so it may be another magnetic state's. From either of two starts, a single point for RPBE's value kept under half the moments of the state that it repeats, so it may be another magnetic state's. r²SCAN gave the host's atoms at the faces moments of up to 1.17 μB, though the crystal isn't a magnet. It tends to overstate metals' magnetism.", "r2SCAN": 5.58, "PBEsol": 5.97, "RPBE": 5.05, "r2SCAN+rVV10": 6.14}], "agreement": {"margin": 0.03, "all methods": {"on_each_member's_sign": {"agree": 4, "disagree": 0}, "on_each_pair's_order": {"agree": 5, "disagree": 0, "too_close_to_tell": 1}}, "PBEsol against r2SCAN": {"on_each_member's_sign": {"agree": 4, "disagree": 0}, "on_each_pair's_order": {"agree": 6, "disagree": 0}, "mean_difference": 0.287, "mean_absolute_difference_as_percent_of_the_mean_size": 5.5, "mean_absolute_difference_in_changes_between_members_as_percent_of_their_mean_size": 20.4}, "RPBE against r2SCAN": {"on_each_member's_sign": {"agree": 4, "disagree": 0}, "on_each_pair's_order": {"agree": 5, "disagree": 0, "too_close_to_tell": 1}, "mean_difference": -0.575, "mean_absolute_difference_as_percent_of_the_mean_size": 11.1, "mean_absolute_difference_in_changes_between_members_as_percent_of_their_mean_size": 10.7}, "r2SCAN+rVV10 against r2SCAN": {"on_each_member's_sign": {"agree": 4, "disagree": 0}, "on_each_pair's_order": {"agree": 5, "disagree": 0, "too_close_to_tell": 1}, "mean_difference": 0.55, "mean_absolute_difference_as_percent_of_the_mean_size": 10.6, "mean_absolute_difference_in_changes_between_members_as_percent_of_their_mean_size": 2.5}}}, {"quantity": "the peak of the rigid traction, in GPa", "methods_and_checks": ["The work of separation is the energy to part the crystal at a cut, per unit area, and so is the sum of the two new faces' energies. The rigid one moves the two sides apart with no atom relaxed, and the traction is its slope with the opening. r²SCAN relaxed a member in VASP 6.6.1 (a patched build), and any other functional is a single point on its structures, strained to its own lattice but for HSE06 and r²SCAN+rVV10. The main method missed its check against published measurements, most of them taken from abstracts or at second hand: Griffith's toughness was off by 64% (1.3 MPa√m) at the median of 12 measured planes of metallic crystals, and too low in 9, as plastic flow adds to the real one, and the order was right in 60% of the pairs whose measurements differ by over 30%. The plane of lowest toughness was one that is seen to cleave most readily in 36 of 47 crystals."], "members": [{"member": "(1 1 0)", "r2SCAN": 25.4, "PBEsol": 26.6, "RPBE": 22.9, "r2SCAN+rVV10": 26.8}, {"member": "(1 0 0)", "r2SCAN": 29.4, "PBEsol": 30.3, "RPBE": 26.0, "r2SCAN+rVV10": 30.8}, {"member": "(2 1 1)", "note": "From either of two starts, a single point for PBEsol's value kept under half the moments of the state that it repeats, so it may be another magnetic state's. From either of two starts, a single point for RPBE's value kept under half the moments of the state that it repeats, so it may be another magnetic state's. r²SCAN gave the host's atoms at the faces moments of up to 0.52 μB, though the crystal isn't a magnet. It tends to overstate metals' magnetism.", "r2SCAN": 27.6, "PBEsol": 28.9, "RPBE": 24.8, "r2SCAN+rVV10": 29.0}, {"member": "(1 1 1)", "note": "From either of two starts, a single point for PBEsol's value kept under half the moments of the state that it repeats, so it may be another magnetic state's. From either of two starts, a single point for RPBE's value kept under half the moments of the state that it repeats, so it may be another magnetic state's. r²SCAN gave the host's atoms at the faces moments of up to 1.17 μB, though the crystal isn't a magnet. It tends to overstate metals' magnetism.", "r2SCAN": 30.1, "PBEsol": 31.1, "RPBE": 27.0, "r2SCAN+rVV10": 31.4}], "agreement": {"margin": 0.3, "all methods": {"on_each_member's_sign": {"agree": 4, "disagree": 0}, "on_each_pair's_order": {"agree": 6, "disagree": 0}}, "PBEsol against r2SCAN": {"on_each_member's_sign": {"agree": 4, "disagree": 0}, "on_each_pair's_order": {"agree": 6, "disagree": 0}, "mean_difference": 1.1, "mean_absolute_difference_as_percent_of_the_mean_size": 3.9, "mean_absolute_difference_in_changes_between_members_as_percent_of_their_mean_size": 8.8}, "RPBE against r2SCAN": {"on_each_member's_sign": {"agree": 4, "disagree": 0}, "on_each_pair's_order": {"agree": 6, "disagree": 0}, "mean_difference": -2.95, "mean_absolute_difference_as_percent_of_the_mean_size": 10.5, "mean_absolute_difference_in_changes_between_members_as_percent_of_their_mean_size": 18.9}, "r2SCAN+rVV10 against r2SCAN": {"on_each_member's_sign": {"agree": 4, "disagree": 0}, "on_each_pair's_order": {"agree": 6, "disagree": 0}, "mean_difference": 1.38, "mean_absolute_difference_as_percent_of_the_mean_size": 4.9, "mean_absolute_difference_in_changes_between_members_as_percent_of_their_mean_size": 1.9}}}, {"quantity": "Griffith's toughness at its least, in MPa√m", "methods_and_checks": ["The work of separation is the energy to part the crystal at a cut, per unit area, and so is the sum of the two new faces' energies. The rigid one moves the two sides apart with no atom relaxed, and the traction is its slope with the opening. r²SCAN relaxed a member in VASP 6.6.1 (a patched build), and any other functional is a single point on its structures, strained to its own lattice but for HSE06 and r²SCAN+rVV10. The main method missed its check against published measurements, most of them taken from abstracts or at second hand: Griffith's toughness was off by 64% (1.3 MPa√m) at the median of 12 measured planes of metallic crystals, and too low in 9, as plastic flow adds to the real one, and the order was right in 60% of the pairs whose measurements differ by over 30%. The plane of lowest toughness was one that is seen to cleave most readily in 36 of 47 crystals."], "members": [{"member": "(1 1 0)", "r2SCAN": 0.56}, {"member": "(1 0 0)", "r2SCAN": 0.64}, {"member": "(2 1 1)", "note": "From either of two starts, a single point for PBEsol's value kept under half the moments of the state that it repeats, so it may be another magnetic state's. From either of two starts, a single point for RPBE's value kept under half the moments of the state that it repeats, so it may be another magnetic state's. r²SCAN gave the host's atoms at the faces moments of up to 0.52 μB, though the crystal isn't a magnet. It tends to overstate metals' magnetism.", "r2SCAN": 0.59}, {"member": "(1 1 1)", "note": "From either of two starts, a single point for PBEsol's value kept under half the moments of the state that it repeats, so it may be another magnetic state's. From either of two starts, a single point for RPBE's value kept under half the moments of the state that it repeats, so it may be another magnetic state's. r²SCAN gave the host's atoms at the faces moments of up to 1.17 μB, though the crystal isn't a magnet. It tends to overstate metals' magnetism.", "r2SCAN": 0.6}]}]}